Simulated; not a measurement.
{"reaction": "[MoI4]2 → 2 MoI4", "what": "Splitting the dimer of molybdenum tetraiodide, in the gas", "about": "Each species is calculated as one uncharged molecule in vacuum, in its lowest form found, whatever its form in a real solid, liquid or vapour. Molecules are chosen to fill series, and some have never been made.", "series": ["Splitting the dimer of MI4, in the gas", "Splitting the dimer of MoZ4, in the gas"], "method": {"program": "The DFT code, in Gaussian basis sets, with all electrons and scalar relativity (X2C).", "structures": "Shapes, conformers and spins were searched with the learned potential OrbMol-v2. The lowest few of each spin were then relaxed in PBE0-D3(BJ), which also gave the harmonic vibrations. That used x2c-TZVPPall on C and H, and the energies' basis on other atoms.", "energies": "Single points on those structures, each with a search for lower electronic states, in x2c-TZVPPall (quadruple zeta from K on) with added diffuse functions, and with no counterpoise correction. Open shells are unrestricted, and so is a singlet where that lowers it. Each species has the spin that is lowest in ωB97M-V, which is the main method. ωB97M(2) is a double hybrid. Its second-order term can fail badly for a partly filled d shell, above all in the first row.", "thermal_terms": "An ideal gas at 1 bar, of rigid rotors with PBE0-D3(BJ)'s unscaled harmonic vibrations. The entropy of modes under about 100 cm⁻¹ is damped by Grimme's formula. Only one conformer counts, so entropies and free energies of floppy molecules are rough. All the methods share these terms, and the spin–orbit shift.", "charges_and_bond_orders": "Intrinsic charges and spin populations come from the DFT code's own form of intrinsic atomic orbitals, and bond orders are Wiberg–Mayer indices in similar orbitals.", "spin_orbit_coupling": "Its shift is that of self-consistent two-component PBE0, in a triple-zeta basis with spin–orbit core potentials on heavy atoms. A light degenerate radical has its first-order lowering instead, and a free F, Cl or Br atom has its hydride's shift plus that lowering (an atom's from the DFT code's built-in PBE atom)."}, "check_against_measurements": "This reaction counts as unchecked, as the check had too few cases like it. On 20 measured enthalpies of splitting dimers (halides of Li, Na, K, Al, Ga, In, Sn and Fe, and Al2Me6), ωB97M-V is off by a mean of 5 kJ/mol (3.1%), and passes the marks that were set beforehand.", "check_of_the_search": "Of 139 random reactions that were searched again, with 2.5 times the effort and other random starts, 0 of 263 species and 2 of 32 saddles came out over 4 kJ/mol lower. The largest fall in a barrier was 41 kJ/mol (13%). The reaction enthalpies moved by a mean of 0.1 kJ/mol (0.04%). That leaves out 1 whose repeat hadn't ended.", "doubts": ["Some of these results are doubtful; see the notes after them."], "products_less_reactants": {"enthalpy_at_298_K_kJ_per_mol": {"ωB97M-V": 50.6, "PBE0-D3(BJ)": 59.2, "r²SCAN-D4": 23.8, "ωB97M(2)": 62.6}, "agreement": "The 4 values agree on its sign. They span 39 kJ/mol, or 77% of ωB97M-V's.", "its_parts_kJ_per_mol": {"ωB97M-V electronic energy": 50.1, "spin–orbit shift": 5.4, "PBE0-D3(BJ) zero-point energy": -1.9, "heating to 298 K": -3.0}, "PBE0-D3(BJ)_entropy_at_298_K_J_per_mol_K": 173, "ωB97M-V_Gibbs_energy_at_1_bar_kJ_per_mol": {"298 K": -1, "500 K": -39, "700 K": -77}, "D3(BJ)_dispersion's_part_of_PBE0's_value_kJ_per_mol": 46.9}, "ceilings_on_the_rate": {"method": "A rough ceiling, as no path was searched: the equilibrium constant, times the rate at which the two products would rejoin if every collision of hard spheres 5 Å across did so, and at most kT/h. A barrier to rejoining, a change of spin or the need to line up makes the real rate lower, perhaps by powers of ten. It's the forward rate alone, in the high-pressure limit, so a small molecule at a reactor's pressure can be far slower, and a surface far faster. The rates aren't checked against measurements, and an error of 10 kJ/mol changes one 8-fold at 300 °C. The methods share their entropies, whose error can be tenfold too, and isn't in the spread.", "200 °C": {"log10_of_the_rate_per_s": {"ωB97M-V": 12.8, "PBE0-D3(BJ)": 11.8, "r²SCAN-D4": 13.0, "ωB97M(2)": 11.5}, "spread_across_methods_in_powers_of_ten": 1.5, "at the cap that kT/h sets": ["r²SCAN-D4"], "in_ωB97M-V": {"set_by": "the products' parting", "ΔH_kJ_per_mol": 48, "log10_of_the_prefactor_of_exp(−ΔH/RT)_per_s": 18.0}}, "300 °C": {"log10_of_the_rate_per_s": {"ωB97M-V": 13.1, "PBE0-D3(BJ)": 13.0, "r²SCAN-D4": 13.1, "ωB97M(2)": 12.7}, "spread_across_methods_in_powers_of_ten": 0.4, "at the cap that kT/h sets": ["ωB97M-V", "r²SCAN-D4"]}, "400 °C": "In every method it's at the cap that kT/h sets, 10^13.1 per s, so the energies don't limit it."}, "species": [{"species": "[MoI4]2", "name": "molybdenum tetraiodide dimer", "formula": "I8Mo2", "spin": "quintet", "⟨S²⟩_in_ωB97M-V": 6.069, "spins_tried": ["singlet", "quintet"], "electronic_energies_of_other_low_spins_over_this_one_kJ_per_mol": {"broken-symmetry singlet (a mixture of spins, with ⟨S²⟩ = 2.06 in ωB97M-V)": {"ωB97M-V": 0.9, "PBE0-D3(BJ)": 0.9, "r²SCAN-D4": 1.5, "ωB97M(2)": 0.5}}, "starts_relaxed": {"by the learned potential": 54, "by DFT, until clearly higher": 7}, "in_PBE0-D3(BJ)": {"bonds_to_the_centre": [{"ligand": "I", "count": 2, "distances_Å": {"Mo–I": 2.592}, "bond_order": 1.06, "relaxed_force_constant_N_per_m": 169, "ligand's_intrinsic_charge_e": -0.17}, {"ligand": "I", "count": 2, "distances_Å": {"Mo–I": 2.619}, "bond_order": 0.98, "relaxed_force_constant_N_per_m": 150, "ligand's_intrinsic_charge_e": -0.24}, {"ligand": "I", "count": 2, "binds": "bridging", "distances_Å": {"Mo–I": [2.659, 2.919]}, "sum_of_those_bonds'_orders": 1.16, "ligand's_intrinsic_charge_e": -0.09}, {"ligand": "I", "count": 2, "distances_Å": {"Mo–I": 2.58}, "bond_order": 1.1, "relaxed_force_constant_N_per_m": 175, "ligand's_intrinsic_charge_e": -0.14}], "angles_degrees": {"I–Mo–I": [81, 86, 88, 91, 97, 116, 117, 125, 172]}, "distance_between_the_centres_Å": 4.144, "bond_order_between_the_centres": 0.0, "centre's_charge_e": {"intrinsic": 0.64, "Bader": 1.24}, "centre's_intrinsic_spin_population": 1.93, "dipole_moment_D": 0.34, "highest_filled_level_eV": -6.94, "orbital_gap_eV": 2.68, "zero_point_energy_kJ_per_mol": 16.4, "entropy_at_298_K_J_per_mol_K": 685, "strongest_harmonic_infrared_bands_[cm⁻¹,km/mol]": [[110, 2], [162, 2], [218, 130], [258, 38], [266, 58]], "atoms_Å": "Mo 0.000 0.000 0.000; I -1.714 0.907 -1.719; I 2.034 1.450 -0.788; I -2.269 -1.396 1.194; I 1.024 -2.308 -0.529; Mo -1.437 -1.161 3.709; I -2.182 0.708 5.343; I -3.147 -2.978 4.509; I 0.257 0.882 2.496; I 0.714 -2.435 4.347"}}, {"species": "MoI4", "name": "molybdenum tetraiodide", "formula": "I4Mo", "spin": "triplet", "⟨S²⟩_in_ωB97M-V": 2.028, "spins_tried": ["singlet", "triplet"], "electronic_energies_of_other_low_spins_over_this_one_kJ_per_mol": {"broken-symmetry singlet (a mixture of spins, with ⟨S²⟩ = 1.01 in ωB97M-V)": {"ωB97M-V": 30.4, "PBE0-D3(BJ)": 32.7, "r²SCAN-D4": 37.2, "ωB97M(2)": 27.2}}, "starts_relaxed": {"by the learned potential": 22, "by DFT, until clearly higher": 10}, "in_PBE0-D3(BJ)": {"bonds_to_the_centre": [{"ligand": "I", "count": 4, "distances_Å": {"Mo–I": 2.566}, "bond_order": 1.09, "relaxed_force_constant_N_per_m": 193, "ligand's_intrinsic_charge_e": -0.17}], "angles_degrees": {"I–Mo–I": [109, 110]}, "centre's_charge_e": {"intrinsic": 0.68, "Bader": 1.24}, "centre's_intrinsic_spin_population": 1.81, "dipole_moment_D": 0.0, "highest_filled_level_eV": -6.75, "orbital_gap_eV": 3.11, "zero_point_energy_kJ_per_mol": 7.3, "entropy_at_298_K_J_per_mol_K": 429, "strongest_harmonic_infrared_bands_[cm⁻¹,km/mol]": [[267, 116]], "atoms_Å": "Mo 0.000 0.000 0.000; I 0.612 -2.488 0.137; I 0.106 0.773 -2.445; I 1.658 1.369 1.400; I -2.376 0.349 0.904"}}], "notes_on_the_results": {"doubts": ["In ωB97M-V the broken-symmetry singlet (a mixture of spins, with ⟨S²⟩ = 2.06 in ωB97M-V) of [MoI4]2 is only 1 kJ/mol higher, which is too little to be sure of its spin."], "remarks": ["The dimer is bridged by 2 I."]}, "run_times": ["search over shapes, conformers and spins, with the learned potential OrbMol-v2, 2 runs (5 to 10 atoms): 19 to 62 s each on 4 vCPUs (AMD EPYC).", "PBE0-D3(BJ) relaxations and vibrations, in the DFT code (10 atoms): 1,053 s on one H200.", "single points in four functionals, with PBE0's charges and bond orders, in the DFT code, 2 runs (10 atoms): 1,092 to 1,609 s each on 16 vCPUs (AMD EPYC).", "PBE0-D3(BJ) relaxations and vibrations, in the DFT code (5 atoms): 4,663 s on 8 vCPUs (AMD EPYC).", "single points in four functionals, with PBE0's charges and bond orders, in the DFT code, 2 runs (5 atoms): 234 to 417 s each on 8 vCPUs (AMD EPYC).", "PBE0 single points without and with spin–orbit coupling, in the DFT code (10 atoms): 375 s on 16 vCPUs (AMD EPYC).", "PBE0 single points without and with spin–orbit coupling, in the DFT code (5 atoms): 157 s on 4 vCPUs (AMD EPYC)."]}